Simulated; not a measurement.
{"formula": "RbTi2(PO4)3", "space_group": "R-3c", "property": "relaxed structure and ground state", "method": {"name": "MS2", "program": "VASP 6.6.1", "in_general": "The crystal is relaxed with density functional theory in VASP, a plane-wave PAW code, using MS2, a meta-GGA functional, with spin. DFT starts from a learned potential's guess (PET-MAD or PET-OMat) where that lies near the starting structure, and from the starting structure too where the guess goes far. A few collinear magnetic orders are tried wherever a moment survives, and the relaxation keeps the starting symmetry unless such an order lowers it. All this is at 0 K, for perfectly ordered crystals, without zero-point energy, spin–orbit coupling, a Hubbard U or long-range dispersion forces. VASP gives the energies, forces and stresses, and our own optimiser moves the atoms and the cell, with the stress corrected for the finite cutoff. In our tests, runs on one structure settled in states up to 0.17 eV per atom apart, and volumes were up to 8% too small."}, "structure": {"cell": {"a": 8.341, "c": 23.603}, "sites": [["Rb", "6b", 0, 0, 0], ["Ti", "12c", 0, 0, 0.151], ["P", "18e", 0.2795, 0, 0.25], ["O", "36f", 0.0312, 0.2008, 0.8983], ["O", "36f", 0.065, 0.2122, 0.1993]], "relaxed_in": "MS2", "starting_structure": "a measured one from the Crystallography Open Database", "before_relaxation": {"space_group": "R-3c", "cell": {"a": 8.29, "c": 23.53}, "sites": [["Rb", "6b", 0, 0, 0], ["Ti", "12c", 0, 0, 0.1514], ["P", "18e", 0.2804, 0, 0.25], ["O", "36f", 0.0304, 0.2008, 0.8982], ["O", "36f", 0.0657, 0.2126, 0.1993]]}}, "values": {"volume_Å3_per_atom": 13.17, "density_g_per_cm3": 3.27, "formation_energy_eV_per_atom": -2.659, "band_gap_eV": 3.1, "least_direct_gap_eV": 3.13, "magnetic_order": "none"}, "measured": ["Measured at 295 K: a = 8.290 Å and c = 23.530 Å (Duhlev, Acta Crystallographica C, 1994; COD 2010095). The relaxed volume is 1.6% larger. In the measured cell, the relaxed fractional coordinates put every atom within 0.01 Å of its measured place."], "notes_on_the_results": {"notes": ["Relaxed RbTi₂(PO₄)₃: space group R-3c, 36 atoms in the primitive cell, 13.17 Å³ per atom, 3.27 g/cm³", "Neighbours: Rb has 12 O (6 at 2.86 and 6 at 3.39 Å) [6 more O at 4.02 Å]. Ti has 6 O (3 at 1.94 and 3 at 1.95 Å) [TiO₆ octahedron, angles 87 to 97°]. P has 4 O at 1.53 Å. O1 has 1 P at 1.53 Å, 1 Ti at 1.95 Å (P–O–Ti 160°) and 1 Rb at 2.86 Å. O2 has 1 P at 1.53 Å, 1 Ti at 1.94 Å (P–O–Ti 144°) and 1 Rb at 3.39 Å. The shortest Rb–Ti distance is 3.56 Å and Rb–P 3.61 Å.", "Formation energy: −2.659 eV per atom, from bcc Rb (space group Im-3m), hcp Ti (space group P6_3/mmc), black P (space group Cmce; measured enthalpies usually start from red P or else from white P, which lies higher) and O₂ molecules.", "Magnetism: no moments survive from a start with parallel spins.", "Band gap (MS2): 3.10 eV, indirect, from Γ to a point near k = (0, 0, 0.9). At their nearest, the two edges' k-points lie 0.24 Å⁻¹ apart. The least direct gap is 3.13 eV, at a point near k = (0, 0, 0.6). Here k is in the reciprocal axes of the conventional cell."]}, "run_times": {"this_calculation": ["The learned potential PET-MAD, first guess at the structure, which DFT may not use (36 atoms): 12 s on 4 vCPUs (Intel Xeon).", "VASP, MS2 single point (36 atoms, 16 k-points, spin-polarised, light settings): 13 min on 4 vCPUs (AMD EPYC).", "VASP, MS2 single point (36 atoms, 4×4×4 k-mesh): 5.5 min on 16 vCPUs (Intel Xeon).", "The learned potential PET-OMat, finite-difference Hessian to precondition DFT's relaxation (36 atoms): 13 s on 4 vCPUs (AMD EPYC).", "VASP, MS2 relaxation (36 atoms, 16 k-points, 3 steps): 5.8 min on 16 vCPUs (Intel Xeon).", "VASP, MS2 single point with band energies (36 atoms, 25 k-points, bands at 54 k-points): 16 min on 16 vCPUs (Intel Xeon).", "Together these used 8.0 vCPU-hours."]}}